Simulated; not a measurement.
{"formula": "CsRb2Ag2Cl7", "space_group": "I4/mmm", "property": "Bader charges", "method": {"name": "r²SCAN+rVV10, with Bader's analysis of the density", "program": "our DFT code", "known_error": "In our tests on over 100 crystals, our DFT code's and VASP's mean charges of an element differed by 0.01 e in the median, and by about 0.3 e at most, in perchlorates, where our DFT code's match a calculation with all the electrons."}, "notes": ["Sites are numbered by element in the order of the structure's list, and are given only where an element's atoms differ by 0.05 e or more.", "A Bader charge is not an oxidation state: in a salt it's usually smaller, and in an alloy it also counts how the atoms share the space.", "Our own script averages the atoms' charges, and gives any maximum of the density on a bond between two like atoms of a non-metal or metalloid to those atoms.", "Electrons between the atoms, as in an electride, count as an atom's unless the density has a maximum there."], "caution": "The crystal's structure or ground state is in some doubt; see the notes after the results.", "values": {"mean_charges_e": {"Cs": 0.87, "Rb": 0.88, "Ag": 0.83, "Cl": -0.61}, "charges_of_unlike_sites_e": {"Cl1": -0.53, "Cl2": -0.7, "Cl3": -0.59}, "mean_basin_volumes_Å3": {"Cs": 33.8, "Rb": 28.6, "Ag": 15.6, "Cl": 29.8}}, "structure": {"cell": {"a": 5.092, "c": 26.024}, "sites": [["Cs", "2a", 0, 0, 0], ["Rb", "4e", 0, 0, 0.1808], ["Ag", "4e", 0, 0, 0.4026], ["Cl", "2b", 0, 0, 0.5], ["Cl", "4e", 0, 0, 0.3048], ["Cl", "8g", 0, 0.5, 0.0957]], "relaxed_in": "r²SCAN+rVV10", "starting_structure": "a calculated one from the Alexandria database"}, "ground_state": {"method": "r²SCAN+rVV10", "program": "our DFT code", "energy_above_hull_meV_per_atom": 5, "magnetic_order": "none"}, "notes_on_the_results": {"notes": ["The remaining notes are on the crystal's structure and ground state.", "By the formula's charges, there are holes on its Ag or its anions, which r²SCAN+rVV10 may spread too far. So the real crystal may have moments or a gap, as most other salts with such holes do in our calculations."]}, "run_times": {"this_property": ["Our DFT code, r²SCAN+rVV10 single point with Bader charges (12 atoms, 256 k-points): 46 s on 4 vCPUs (Intel Xeon)."]}}